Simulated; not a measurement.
{"formula": "YPdAl11", "space_group": "C2/m", "property": "electric field gradients and quadrupole couplings", "method": {"name": "r²SCAN", "program": "dft", "known_error": "In our tests on 74 crystals, 83 quadrupole couplings of various elements lay typically 10% from the measured ones, and within 25% four times in five, though small ones can be far off."}, "notes": ["The gradients are for atoms at rest. Vzz is the tensor's principal value of largest size. A coupling is the size of eQVzz/h, for the isotope's tabulated quadrupole moment Q (Stone, IAEA, INDC(NDS)-0833, 2021). A site's number counts its element's sites in the structure's order."], "caution": "Some of these results are doubtful; see the notes after them.", "structure": {"cell": {"a": 5.176, "b": 12.646, "c": 7.153, "beta": 109.85}, "sites": [["Y", "2a", 0, 0, 0], ["Pd", "2d", 0, 0.5, 0.5], ["Al", "2c", 0, 0, 0.5], ["Al", "4e", 0.25, 0.25, 0], ["Al", "8j", 0.1082, 0.3914, 0.2227], ["Al", "8j", 0.1722, 0.177, 0.3548]], "relaxed_in": "r²SCAN", "starting_structure": "a calculated one from the Alexandria database"}, "values": {"sites": {"Y": {"Vzz_1e21_V_per_m2": 1.82, "asymmetry": 0.93}, "Pd": {"Vzz_1e21_V_per_m2": null}, "Al1": {"Vzz_1e21_V_per_m2": 1.33, "asymmetry": 0.68, "Vzz_axis": "at 79° to its shortest bond (to Pd)", "isotope": "27Al", "quadrupole_coupling_size_MHz": 4.71, "highest_NQR_line_MHz": 1.31}, "Al2": {"Vzz_1e21_V_per_m2": -1.08, "asymmetry": 0.76, "Vzz_axis": "at 22° to its shortest bond (to Al)", "isotope": "27Al", "quadrupole_coupling_size_MHz": 3.83, "highest_NQR_line_MHz": 1.05}, "Al3": {"Vzz_1e21_V_per_m2": 1.52, "asymmetry": 0.27, "Vzz_axis": "at 78° to its shortest bond (to Pd)", "isotope": "27Al", "quadrupole_coupling_size_MHz": 5.4, "highest_NQR_line_MHz": 1.6}, "Al4": {"Vzz_1e21_V_per_m2": 1.2, "asymmetry": 0.84, "Vzz_axis": "at 84° to its shortest bond (to Al)", "isotope": "27Al", "quadrupole_coupling_size_MHz": 4.25, "highest_NQR_line_MHz": 1.15}}}, "ground_state": {"method": "r²SCAN", "program": "dft", "energy_above_hull_meV_per_atom": 80, "magnetic_order": "none"}, "notes_on_the_results": {"notes": ["In 10²¹ V/m², Vzz comes out as +0.79 (asymmetry 0.66) at Pd. That isn't given as a value, since it changes much with the k-points.", "By Löwdin's projections, Al1's p orbital along the axis of Vzz holds 0.73 electrons, and the two across it 0.77 each on average; Al3's p orbital along the axis of Vzz holds 0.69 electrons, and the two across it 0.75 each on average; Al4's p orbital along the axis of Vzz holds 0.64 electrons, and the two across it 0.71 each on average. These counts move charge from anions to cations, so they compare only between sites with like neighbours, and to about 0.03 electron. In our tests an imbalance of under 0.2 electron followed the gradient poorly.", "At Y, a coarser mesh of k-points may change the gradient by up to a quarter, or by 0.04 × 10²¹ V/m² where it is small.", "Where the asymmetry is near 1, Vzz's sign and axis say little."]}, "run_times": {"this_property": ["r²SCAN single point with electric field gradients, 2 runs (13 atoms): 14 s (900 k-points) and 16 s (450 k-points) on 16 vCPUs.", "r²SCAN single point (13 atoms, 450 k-points): 10 s on 16 vCPUs (AMD EPYC).", "Together these used 11 vCPU-minutes."]}}